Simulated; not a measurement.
{"formula": "Ba3Ni2Ga9", "space_group": "Immm", "property": "relaxed structure and formation energy", "method": {"name": "r²SCAN", "program": "dft", "known_error": "On alloys and other crystals with few anions or none in our tests, it missed measured formation enthalpies by 0.05 eV per atom and volumes by 1.5% on average. Its competing phases and elements may have used any of our builds. Put on one zero, their energies agreed within 0.13 meV per atom in nine of ten, but about one magnetic run in fifty ended in another state."}, "notes": ["A learned potential took the relaxation's first steps, and DFT finished it. No distortion of lower symmetry was looked for, except any that an order of spins or orbitals brings, so the crystal may be unstable against one.", "The hull is built from a list of measured and predicted phases of these elements, in the same method. Most of those were relaxed by a learned potential and then loosely by DFT, which in a few left the potential's cell as it was.", "In our tests the cohesive energies of 22 transition metals missed by 0.4 eV per atom on average, and a compound carries its elements' errors in proportion.", "The states at the Fermi level are averaged over about 0.1 eV.", "A label such as Ba1 counts that element's sites, in the structure's order.", "The formation energy is relative to bcc Ba, ferromagnetic fcc Ni and α-Ga.", "Our list of phases has no other structure of this formula, so none was compared."], "structure": {"cell": {"a": 4.245, "b": 11.681, "c": 12.355}, "sites": [["Ba", "2a", 0, 0, 0], ["Ba", "4i", 0, 0, 0.2935], ["Ni", "4h", 0, 0.2168, 0.5], ["Ga", "2d", 0.5, 0, 0.5], ["Ga", "8l", 0, 0.2988, 0.1084], ["Ga", "8l", 0, 0.3157, 0.329]], "relaxed_in": "r²SCAN", "before_relaxation": {"source": "a calculated one from the Alexandria database", "space_group": "Immm", "cell": {"a": 4.312, "b": 11.707, "c": 12.552}, "sites": [["Ba", "2a", 0, 0, 0], ["Ba", "4i", 0, 0, 0.2987], ["Ni", "4h", 0, 0.2191, 0.5], ["Ga", "2d", 0.5, 0, 0.5], ["Ga", "8l", 0, 0.2959, 0.1084], ["Ga", "8l", 0, 0.3202, 0.329]]}}, "values": {"formation_energy_eV_per_atom": -0.411, "energy_above_hull_meV_per_atom": 112, "cohesive_energy_eV_per_atom": 3.34, "band_gap_eV": 0.0, "states_at_fermi_level_per_eV_per_atom": 0.39, "unenhanced_sommerfeld_coefficient_mJ_per_K2_per_mol_of_atoms": 0.93, "density_g_per_cm3": 6.27, "volume_Å3_per_atom": 21.88, "magnetic_order": "none", "dimensions_of_bonding": 3, "is_polar": false, "nearest_neighbours_Å": {"Ni–Ga": 2.41, "Ga–Ga": 2.62, "Ba–Ga": 3.32, "Ba–Ba": 3.63}, "neighbours": {"Ba1": "4 Ba (2 at 3.63 and 2 at 4.24 Å), 12 Ga (8 at 3.69 and 4 at 3.74 Å) and 4 Ni at 3.93 Å", "Ba2": "12 Ga at 3.32 to 3.71 Å, 2 Ni at 3.59 Å and 1 Ba at 3.63 Å", "Ni": "8 Ga (2 at 2.41, 4 at 2.52 and 2 at 3.30 Å) and 4 Ba (2 at 3.59 and 2 at 3.93 Å)", "Ga1": "4 Ga at 2.71 Å, 4 Ni at 3.30 Å and 4 Ba at 3.32 Å", "Ga2": "2 Ni at 2.52 Å, 5 Ga at 2.62 to 2.73 Å and 3 Ba (2 at 3.39 and 1 at 3.74 Å)", "Ga3": "1 Ni at 2.41 Å, 3 Ga (2 at 2.62 and 1 at 2.73 Å) and 5 Ba (2 at 3.38, 2 at 3.69 and 1 at 3.71 Å) [2 more Ga at 3.27 Å]"}, "lowest_mixture_of_other_formulas": [{"formula": "BaGa2", "space_group": "P6/mmm", "share_of_atoms": 0.643, "formation_energy_eV_per_atom": -0.577, "structure_is_from": "the Materials Project"}, {"formula": "Ni2Ga3", "space_group": "P-3m1", "share_of_atoms": 0.357, "formation_energy_eV_per_atom": -0.426, "structure_is_from": "the Materials Project"}], "energy_above_that_mixture_meV_per_atom": 112}, "notes_on_the_results": {"notes": ["No lower state came from starting with parallel or opposed spins."]}, "run_times": {"relaxation_and_ground_state": ["The learned potential PET-OMat, first guess at the structure, which DFT may not use (14 atoms): 7 s on 4 vCPUs (Intel Xeon).", "r²SCAN single point, 4 runs (14 atoms): from 10 s (135 k-points, light settings) to 30 s (144 k-points, light settings) on 4 vCPUs, summing to 89 s.", "r²SCAN single point, 8 runs: from 7 s (14 atoms, 135 k-points, spin-polarised, light settings) to 30 s (28 atoms, 72 k-points, spin-polarised, light settings) on 16 vCPUs, summing to 1.9 min.", "r²SCAN relaxation, 2 runs (14 atoms): 26 s (135 k-points, 6 steps) and 26 s (288 k-points, 5 steps) on 16 vCPUs (Intel Xeon).", "r²SCAN single point with band energies (14 atoms, 160 k-points, bands at 135 k-points): 23 s on 16 vCPUs (Intel Xeon).", "Together these used 56 vCPU-minutes."]}}